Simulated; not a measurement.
{"material": "amorphous Al₁O₁.₀₉N₀.₂₇ on Si", "family": "amorphous insulators on silicon, germanium and other cubic channels", "design": {"channel": "Si", "host": "Al", "guest": null, "share": 0.1, "nitrogen": 0.2}, "what": "one periodic stack of amorphous Al₁O₁.₀₉N₀.₂₇ and Si(001), with two interfaces", "formula": "Al59N19O76Si88", "method": "A stack is periodic, with two abrupt interfaces on Si(001), and has no native oxide, interlayer, hydrogen or fixed charge. The insulator has just enough extra anions to take the electrons of the faces' cut bonds. The insulator was melted and quenched between the faces by the learned potential PET-MAD, with every mass set to 25 u, under restraints that keep the channel whole, its back bonds free of anions, the anions apart and the film unpolarised. Then r²SCAN relaxed it for up to about eight steps at one k-point, with the channel's inner planes held, and lined up the two sides by the potentials at their atoms. The insulator's edges are medians over 6 cells of the glass alone, which PET-MAD quenched and r²SCAN relaxed. They are from PBE0 with 1/ε∞ of exact exchange, in one snapshot of PET-MAD's zero-point and 300 K vibrations. The channel's edges are HSE06's at r²SCAN's lattice, with the valence edge raised as spin–orbit coupling raises r²SCAN's. The code is our DFT code, but for the channel's lattice and spin–orbit shift and the glass's ε∞, which are VASP's.", "check_against_measurements": {"summary": "This method failed its check, against internal photoemission from one group on 12 channels and photoemission from seven groups on silicon. Between channels, a change in the insulator's conduction edge over the channel's valence edge was 0.68 eV off (root mean square), where 0.5 was allowed and predicting no change gives 0.70. A change of insulator was 0.69 eV off for electrons, against 0.64, and 0.87 for holes, against 0.92. Without silica, both were about twice as far off as predicting no change. Against internal photoemission, the conduction edges of insulators other than silica lay 0.5 eV too low on silicon, on average, and 0.5 eV too high on germanium. Barriers for holes were 0.7 eV too high on average, and Al₂O₃'s and HfO₂'s on silicon 0.9 to 2.3 eV too high. Nine of the alloy channels weren't compared, SiGe among them. The channel's gap, which the barrier for electrons subtracts, is unchecked, as are the density, the permittivity and the bonds.", "properties": {}}, "caveats": ["The potential feels no long-range field, and it sets where the ions near the interface end up, and so the interface's dipole. Melting eight pairs again in r²SCAN moved their mean barriers by up to 0.7 eV, and the standard errors leave that out.", "A stack has a gap if r²SCAN gives it over 0.3 eV at its one k-point. The others are averaged in, and the mean is unsound if they are the majority.", "By our own rule, a cell is partly crystallised if its cations' strongest Bragg peak is over half a perfect crystal's. Glassy ones have 0.15 to 0.4 of it, and some lie between.", "The hybrid's gaps of these glasses can miss those of real films by about 2 eV either way. Silica's is 9.9 eV against a measured 8.9 (Afanas'ev and Stesmans, 2000)."], "why_null": "On silicon, melts by this potential put the conduction edges of Al₂O₃, AlN and ZrO₂ 0.9 to 1.7 eV below those from internal photoemission, so such melts' barriers are left null where the cations are mostly Al or mostly Zr.", "against_photoemission": "This very pair wasn't compared. In the check's Al₂O₃ on Si, the insulator's conduction edge over the channel's valence edge is 1.37 eV below the median of 4 series of measurements (whose values span 0.6 eV), and the barrier for holes is 1.87 eV above the median of 6 series of measurements (whose values span 1.0 eV). Nitrogen moves the valence edge, and this design may miss by another amount.", "this_stack": {"electron_barrier_ev": null, "hole_barrier_ev": null, "r2scan_gap_at_one_k_point_ev": 0.778}, "mean_of_all_stacks": {"electron_barrier_ev": null, "hole_barrier_ev": null, "percent_with_a_gap": 70.0}, "partly_crystallised": false, "strongest_bragg_peak_of_the_cations": 0.217, "mean_atom_of_the_channel_faces": {"bonds_to_insulator_anions": 2.0, "bonds_to_insulator_cations": 0.188, "bonds_along_the_face": 0.0, "share_with_under_four_bonds": 0.0}, "largest_force_left_ev_angstrom": 0.105, "quench_ps": 14.1, "structure_from_learned_potential": {"lattice_angstrom": [[10.88, 0.0, 0.0], [0.0, 10.88, 0.0], [0.0, 0.0, 30.896]], "sites_fractional": [["Si", 0.0146, 0.0195, 0.4419], ["Si", 0.2321, 0.219, 0.443], ["Si", 0.0233, 0.5184, 0.4376], ["Si", 0.2318, 0.7294, 0.4405], ["Si", 0.5149, 0.0121, 0.4398], ["Si", 0.7182, 0.2318, 0.447], ["Si", 0.534, 0.5231, 0.443], ["Si", 0.7361, 0.7371, 0.4429], ["Si", 0.1315, 0.3702, 0.3979], ["Si", 0.3722, 0.1204, 0.3966], ["Si", 0.1217, 0.8736, 0.3977], ["Si", 0.3795, 0.622, 0.3992], ["Si", 0.6272, 0.3745, 0.3975], ["Si", 0.8701, 0.1317, 0.4009], ["Si", 0.624, 0.8697, 0.3971], ["Si", 0.8746, 0.6262, 0.3968], ["Si", 0.9985, 0.2505, 0.3541], ["Si", 0.2479, 0.9967, 0.3526], ["Si", 0.9978, 0.7511, 0.3524], ["Si", 0.2542, 0.4979, 0.3536], ["Si", 0.4986, 0.2509, 0.3534], ["Si", 0.7506, 0.0015, 0.3545], ["Si", 0.4975, 0.7485, 0.3528], ["Si", 0.7516, 0.4986, 0.3528], ["Si", 0.125, 0.125, 0.3081], ["Si", 0.375, 0.375, 0.3081], ["Si", 0.125, 0.625, 0.3081], ["Si", 0.375, 0.875, 0.3081], ["Si", 0.625, 0.125, 0.3081], ["Si", 0.875, 0.375, 0.3081], ["Si", 0.625, 0.625, 0.3081], ["Si", 0.875, 0.875, 0.3081], ["Si", 0.0, 0.0, 0.2641], ["Si", 0.25, 0.25, 0.2641], ["Si", 0.0, 0.5, 0.2641], ["Si", 0.25, 0.75, 0.2641], ["Si", 0.5, 0.0, 0.2641], ["Si", 0.75, 0.25, 0.2641], ["Si", 0.5, 0.5, 0.2641], ["Si", 0.75, 0.75, 0.2641], ["Si", 0.125, 0.375, 0.2201], ["Si", 0.375, 0.125, 0.2201], ["Si", 0.125, 0.875, 0.2201], ["Si", 0.375, 0.625, 0.2201], ["Si", 0.625, 0.375, 0.2201], ["Si", 0.875, 0.125, 0.2201], ["Si", 0.625, 0.875, 0.2201], ["Si", 0.875, 0.625, 0.2201], ["Si", 0.0, 0.25, 0.1761], ["Si", 0.25, 0.0, 0.1761], ["Si", 0.0, 0.75, 0.1761], ["Si", 0.25, 0.5, 0.1761], ["Si", 0.5, 0.25, 0.1761], ["Si", 0.75, 0.0, 0.1761], ["Si", 0.5, 0.75, 0.1761], ["Si", 0.75, 0.5, 0.1761], ["Si", 0.125, 0.125, 0.132], ["Si", 0.375, 0.375, 0.132], ["Si", 0.125, 0.625, 0.132], ["Si", 0.375, 0.875, 0.132], ["Si", 0.625, 0.125, 0.132], ["Si", 0.875, 0.375, 0.132], ["Si", 0.625, 0.625, 0.132], ["Si", 0.875, 0.875, 0.132], ["Si", 0.0033, 0.0049, 0.0878], ["Si", 0.2495, 0.2545, 0.084], ["Si", 0.0005, 0.5066, 0.0865], ["Si", 0.2491, 0.7481, 0.084], ["Si", 0.4992, 0.9979, 0.0886], ["Si", 0.7486, 0.2527, 0.0916], ["Si", 0.4981, 0.4972, 0.0847], ["Si", 0.7526, 0.7461, 0.0888], ["Si", 0.1218, 0.3881, 0.0398], ["Si", 0.3856, 0.1259, 0.0419], ["Si", 0.1308, 0.8906, 0.0406], ["Si", 0.3688, 0.6136, 0.0371], ["Si", 0.637, 0.3713, 0.0436], ["Si", 0.8769, 0.1404, 0.0483], ["Si", 0.6227, 0.8645, 0.0468], ["Si", 0.8802, 0.6368, 0.041], ["Si", 0.9635, 0.2924, 0.9994], ["Si", 0.2838, 0.9898, 0.9944], ["Si", 0.9695, 0.8065, 0.9991], ["Si", 0.2305, 0.5057, 0.9849], ["Si", 0.56, 0.2017, 0.0026], ["Si", 0.7549, 0.9993, 0.0121], ["Si", 0.4846, 0.7598, 0.9984], ["Si", 0.7671, 0.4939, 0.9998], ["O", 0.2504, 0.2727, 0.6642], ["O", 0.073, 0.4666, 0.6963], ["Al", 0.4799, 0.9267, 0.6643], ["O", 0.5743, 0.0709, 0.7708], ["Al", 0.979, 0.5824, 0.8415], ["O", 0.3902, 0.2033, 0.8922], ["Al", 0.9602, 0.1562, 0.7792], ["Al", 0.0467, 0.0721, 0.539], ["N", 0.2146, 0.3651, 0.7564], ["N", 0.4329, 0.8429, 0.8124], ["O", 0.152, 0.608, 0.9578], ["Al", 0.7169, 0.9995, 0.781], ["O", 0.8767, 0.2766, 0.8849], ["O", 0.1214, 0.6293, 0.4516], ["N", 0.8548, 0.912, 0.9823], ["O", 0.0438, 0.163, 0.6239], ["O", 0.2698, 0.3133, 0.5768], ["Al", 0.2386, 0.4094, 0.697], ["Al", 0.9184, 0.0086, 0.8465], ["O", 0.969, 0.9857, 0.4925], ["Al", 0.4319, 0.9735, 0.7708], ["O", 0.0195, 0.2111, 0.9609], ["Al", 0.2383, 0.967, 0.6059], ["O", 0.584, 0.5573, 0.66], ["O", 0.8333, 0.053, 0.6623], ["Al", 0.8017, 0.7892, 0.8384], ["N", 0.8726, 0.4023, 0.9726], ["O", 0.6326, 0.6325, 0.4573], ["O", 0.6946, 0.982, 0.5461], ["Al", 0.8618, 0.6583, 0.7491], ["Al", 0.877, 0.426, 0.9132], ["O", 0.9967, 0.2193, 0.5316], ["Al", 0.4533, 0.6356, 0.6887], ["N", 0.2749, 0.8235, 0.5747], ["Al", 0.0106, 0.5214, 0.6463], ["O", 0.5237, 0.2389, 0.9522], ["N", 0.2829, 0.774, 0.8943], ["N", 0.508, 0.1992, 0.5471], ["O", 0.1735, 0.563, 0.5429], ["N", 0.8267, 0.6417, 0.8095], ["O", 0.2708, 0.4629, 0.851], ["Al", 0.1755, 0.4067, 0.8961], ["O", 0.7909, 0.7784, 0.5737], ["Al", 0.3975, 0.1934, 0.663], ["Al", 0.5861, 0.264, 0.5939], ["O", 0.6363, 0.8885, 0.6416], ["O", 0.4945, 0.4571, 0.8975], ["Al", 0.6125, 0.5879, 0.9157], ["Al", 0.4164, 0.3389, 0.9274], ["O", 0.5235, 0.5653, 0.8178], ["Al", 0.3885, 0.8527, 0.5238], ["O", 0.5083, 0.9513, 0.8961], ["O", 0.7119, 0.2525, 0.7193], ["Al", 0.3944, 0.7272, 0.5986], ["Al", 0.9141, 0.9156, 0.9279], ["O", 0.9087, 0.8524, 0.6489], ["N", 0.9663, 0.954, 0.5733], ["O", 0.2964, 0.2466, 0.489], ["Al", 0.1345, 0.7127, 0.7748], ["Al", 0.3296, 0.2001, 0.5407], ["O", 0.6777, 0.5641, 0.9666], ["Al", 0.1774, 0.7297, 0.5357], ["Al", 0.7819, 0.4184, 0.5974], ["O", 0.425, 0.7656, 0.6527], ["Al", 0.3385, 0.2522, 0.7697], ["O", 0.7714, 0.7205, 0.7019], ["O", 0.4701, 0.9698, 0.4947], ["N", 0.016, 0.7595, 0.7313], ["Al", 0.0515, 0.4196, 0.7506], ["Al", 0.735, 0.5746, 0.6809], ["O", 0.1273, 0.1142, 0.4548], ["O", 0.0115, 0.714, 0.5443], ["O", 0.8417, 0.5043, 0.6434], ["O", 0.0204, 0.4699, 0.8852], ["O", 0.1248, 0.9281, 0.6475], ["Al", 0.2248, 0.4932, 0.7975], ["O", 0.1472, 0.2451, 0.8877], ["Al", 0.2457, 0.474, 0.5806], ["Al", 0.5312, 0.1218, 0.903], ["O", 0.8273, 0.8927, 0.8812], ["N", 0.3867, 0.8767, 0.9826], ["Al", 0.5692, 0.1713, 0.7269], ["Al", 0.7801, 0.3628, 0.7554], ["Al", 0.1519, 0.2722, 0.6172], ["Al", 0.5084, 0.4714, 0.6181], ["Al", 0.0018, 0.1951, 0.9065], ["O", 0.177, 0.8578, 0.7977], ["O", 0.6799, 0.8825, 0.8161], ["O", 0.9041, 0.4466, 0.5626], ["Al", 0.6551, 0.8578, 0.583], ["O", 0.5133, 0.7162, 0.9451], ["O", 0.248, 0.0491, 0.9473], ["N", 0.2757, 0.7771, 0.4904], ["N", 0.6208, 0.1131, 0.4602], ["O", 0.1171, 0.4353, 0.6159], ["O", 0.7378, 0.2639, 0.6195], ["O", 0.3816, 0.5598, 0.5966], ["Al", 0.9542, 0.9068, 0.7535], ["O", 0.218, 0.0768, 0.5599], ["O", 0.9826, 0.0384, 0.8993], ["N", 0.063, 0.5508, 0.7897], ["O", 0.6563, 0.0912, 0.9855], ["O", 0.9363, 0.3069, 0.76], ["N", 0.2748, 0.405, 0.9453], ["O", 0.4995, 0.4516, 0.4877], ["N", 0.6227, 0.4287, 0.5759], ["Al", 0.9031, 0.3358, 0.5133], ["Al", 0.9448, 0.788, 0.5921], ["O", 0.3706, 0.0368, 0.6368], ["Al", 0.4385, 0.4428, 0.8434], ["O", 0.2866, 0.6375, 0.7804], ["O", 0.5158, 0.6756, 0.7367], ["O", 0.2438, 0.0119, 0.8539], ["Al", 0.4463, 0.6847, 0.786], ["O", 0.6426, 0.1846, 0.8717], ["O", 0.0428, 0.0414, 0.7499], ["O", 0.4437, 0.9352, 0.7177], ["Al", 0.168, 0.0272, 0.8009], ["Al", 0.5983, 0.3653, 0.5192], ["Al", 0.2832, 0.8544, 0.8445], ["N", 0.7373, 0.4797, 0.8841], ["O", 0.0436, 0.1133, 0.8248], ["O", 0.9224, 0.8822, 0.8086], ["Al", 0.5615, 0.8489, 0.853], ["O", 0.4331, 0.325, 0.8061], ["O", 0.8229, 0.1024, 0.8049], ["O", 0.7969, 0.9386, 0.7349], ["O", 0.5778, 0.1141, 0.6726], ["O", 0.4802, 0.3127, 0.634], ["O", 0.5111, 0.7968, 0.5644], ["O", 0.4251, 0.235, 0.7201], ["O", 0.0422, 0.706, 0.8677], ["N", 0.7429, 0.2997, 0.4974], ["Al", 0.0488, 0.7974, 0.6719], ["Al", 0.2516, 0.1194, 0.8965], ["O", 0.803, 0.5066, 0.7295], ["O", 0.3075, 0.0891, 0.7773], ["O", 0.7911, 0.8122, 0.4834], ["Al", 0.6924, 0.5498, 0.8311], ["Al", 0.7296, 0.3117, 0.8608], ["Al", 0.7724, 0.8867, 0.6783], ["Al", 0.1362, 0.7166, 0.915], ["Al", 0.0062, 0.5503, 0.5323], ["Al", 0.733, 0.1728, 0.6657], ["O", 0.719, 0.3838, 0.8067], ["O", 0.0225, 0.8032, 0.9463], ["O", 0.0404, 0.6761, 0.6331], ["O", 0.6439, 0.7094, 0.8706], ["Al", 0.4056, 0.8359, 0.9262], ["N", 0.9727, 0.4641, 0.4846], ["Al", 0.9718, 0.0199, 0.6295], ["Al", 0.5899, 0.0775, 0.5168], ["Al", 0.8454, 0.9054, 0.5263], ["O", 0.3415, 0.5227, 0.6838]]}, "structure_after_r2scan": {"lattice_angstrom": [[10.88, 0.0, 0.0], [0.0, 10.88, 0.0], [0.0, 0.0, 30.896]], "sites_fractional": [["Si", 0.0159, 0.02, 0.4401], ["Si", 0.2334, 0.2167, 0.4418], ["Si", 0.0218, 0.5145, 0.4371], ["Si", 0.2282, 0.7259, 0.4398], ["Si", 0.515, 0.0078, 0.4391], ["Si", 0.717, 0.2274, 0.4467], ["Si", 0.5331, 0.5208, 0.4418], ["Si", 0.7362, 0.733, 0.4426], ["Si", 0.1324, 0.3689, 0.3979], ["Si", 0.373, 0.1174, 0.3964], ["Si", 0.1213, 0.8715, 0.3974], ["Si", 0.3783, 0.6209, 0.3993], ["Si", 0.6269, 0.3715, 0.3974], ["Si", 0.8698, 0.1312, 0.4006], ["Si", 0.6247, 0.8667, 0.3972], ["Si", 0.8748, 0.6233, 0.3969], ["Si", 0.999, 0.25, 0.3536], ["Si", 0.2471, 0.9956, 0.3521], ["Si", 0.9966, 0.7495, 0.3521], ["Si", 0.2537, 0.4972, 0.3532], ["Si", 0.4982, 0.2495, 0.353], ["Si", 0.7498, 0.0005, 0.3542], ["Si", 0.4973, 0.7473, 0.3526], ["Si", 0.7507, 0.4975, 0.3525], ["Si", 0.125, 0.125, 0.3081], ["Si", 0.375, 0.375, 0.3081], ["Si", 0.125, 0.625, 0.3081], ["Si", 0.375, 0.875, 0.3081], ["Si", 0.625, 0.125, 0.3081], ["Si", 0.875, 0.375, 0.3081], ["Si", 0.625, 0.625, 0.3081], ["Si", 0.875, 0.875, 0.3081], ["Si", 0.0, 0.0, 0.2641], ["Si", 0.25, 0.25, 0.2641], ["Si", 0.0, 0.5, 0.2641], ["Si", 0.25, 0.75, 0.2641], ["Si", 0.5, 0.0, 0.2641], ["Si", 0.75, 0.25, 0.2641], ["Si", 0.5, 0.5, 0.2641], ["Si", 0.75, 0.75, 0.2641], ["Si", 0.125, 0.375, 0.2201], ["Si", 0.375, 0.125, 0.2201], ["Si", 0.125, 0.875, 0.2201], ["Si", 0.375, 0.625, 0.2201], ["Si", 0.625, 0.375, 0.2201], ["Si", 0.875, 0.125, 0.2201], ["Si", 0.625, 0.875, 0.2201], ["Si", 0.875, 0.625, 0.2201], ["Si", 0.0, 0.25, 0.1761], ["Si", 0.25, 0.0, 0.1761], ["Si", 0.0, 0.75, 0.1761], ["Si", 0.25, 0.5, 0.1761], ["Si", 0.5, 0.25, 0.1761], ["Si", 0.75, 0.0, 0.1761], ["Si", 0.5, 0.75, 0.1761], ["Si", 0.75, 0.5, 0.1761], ["Si", 0.125, 0.125, 0.132], ["Si", 0.375, 0.375, 0.132], ["Si", 0.125, 0.625, 0.132], ["Si", 0.375, 0.875, 0.132], ["Si", 0.625, 0.125, 0.132], ["Si", 0.875, 0.375, 0.132], ["Si", 0.625, 0.625, 0.132], ["Si", 0.875, 0.875, 0.132], ["Si", 0.0028, 0.0051, 0.0876], ["Si", 0.2488, 0.2553, 0.0843], ["Si", 0.9995, 0.507, 0.0864], ["Si", 0.2482, 0.748, 0.0838], ["Si", 0.4984, 0.9978, 0.0884], ["Si", 0.7481, 0.2525, 0.0915], ["Si", 0.4967, 0.4968, 0.0848], ["Si", 0.7518, 0.7469, 0.0888], ["Si", 0.1185, 0.3863, 0.0393], ["Si", 0.383, 0.1262, 0.0417], ["Si", 0.1286, 0.8893, 0.0398], ["Si", 0.367, 0.6116, 0.0363], ["Si", 0.6339, 0.3707, 0.0435], ["Si", 0.8752, 0.1391, 0.048], ["Si", 0.6212, 0.864, 0.0465], ["Si", 0.8781, 0.6371, 0.0406], ["Si", 0.9605, 0.2899, 0.9995], ["Si", 0.2815, 0.9894, 0.9946], ["Si", 0.9662, 0.8062, 0.9985], ["Si", 0.2259, 0.504, 0.9847], ["Si", 0.5573, 0.2007, 0.0026], ["Si", 0.7521, 0.9993, 0.0123], ["Si", 0.4821, 0.7597, 0.999], ["Si", 0.7643, 0.4933, 0.0006], ["O", 0.2436, 0.2665, 0.6627], ["O", 0.0623, 0.4603, 0.6948], ["Al", 0.4713, 0.9189, 0.6637], ["O", 0.5668, 0.0679, 0.7695], ["Al", 0.9734, 0.5786, 0.8409], ["O", 0.3842, 0.2032, 0.8913], ["Al", 0.9525, 0.1534, 0.7775], ["Al", 0.0417, 0.068, 0.5393], ["N", 0.2043, 0.36, 0.7547], ["N", 0.4262, 0.8417, 0.8119], ["O", 0.148, 0.6042, 0.9559], ["Al", 0.7091, 0.9973, 0.7801], ["O", 0.8691, 0.2747, 0.8852], ["O", 0.1183, 0.626, 0.4521], ["N", 0.8525, 0.9125, 0.9819], ["O", 0.0398, 0.1529, 0.6234], ["O", 0.2634, 0.3075, 0.5753], ["Al", 0.2284, 0.4033, 0.6954], ["Al", 0.9115, 0.0078, 0.8457], ["O", 0.9674, 0.9871, 0.491], ["Al", 0.4242, 0.9707, 0.77], ["O", 0.0148, 0.209, 0.9604], ["Al", 0.2327, 0.9608, 0.6055], ["O", 0.5757, 0.5515, 0.6596], ["O", 0.8245, 0.0496, 0.6611], ["Al", 0.7965, 0.7883, 0.8375], ["N", 0.8683, 0.4002, 0.9731], ["O", 0.6324, 0.6288, 0.4571], ["O", 0.6927, 0.9697, 0.5456], ["Al", 0.8535, 0.6559, 0.7483], ["Al", 0.8694, 0.4242, 0.914], ["O", 0.9933, 0.2162, 0.5336], ["Al", 0.4447, 0.629, 0.6884], ["N", 0.2692, 0.8184, 0.5741], ["Al", 0.0015, 0.5139, 0.6446], ["O", 0.5188, 0.236, 0.9516], ["N", 0.279, 0.7749, 0.8944], ["N", 0.5034, 0.1892, 0.5473], ["O", 0.1663, 0.5596, 0.5428], ["N", 0.8209, 0.6403, 0.8089], ["O", 0.2621, 0.4605, 0.8506], ["Al", 0.1682, 0.4056, 0.8964], ["O", 0.7776, 0.7532, 0.5818], ["Al", 0.3923, 0.1888, 0.662], ["Al", 0.58, 0.2584, 0.5933], ["O", 0.6274, 0.8861, 0.6417], ["O", 0.4881, 0.4558, 0.8972], ["Al", 0.607, 0.5867, 0.9165], ["Al", 0.4106, 0.3372, 0.9276], ["O", 0.5157, 0.5643, 0.8176], ["Al", 0.3848, 0.8472, 0.523], ["O", 0.5037, 0.9513, 0.8954], ["O", 0.7052, 0.2506, 0.719], ["Al", 0.3874, 0.7218, 0.598], ["Al", 0.9088, 0.9146, 0.9273], ["O", 0.9043, 0.8517, 0.6497], ["N", 0.9538, 0.9478, 0.5719], ["O", 0.2964, 0.2435, 0.4883], ["Al", 0.1249, 0.7089, 0.7765], ["Al", 0.3266, 0.194, 0.5398], ["O", 0.6756, 0.5623, 0.9663], ["Al", 0.1709, 0.7263, 0.5348], ["Al", 0.7742, 0.4148, 0.5964], ["O", 0.417, 0.7587, 0.6524], ["Al", 0.33, 0.2502, 0.7682], ["O", 0.7649, 0.7169, 0.7005], ["O", 0.4693, 0.962, 0.4938], ["N", 0.0084, 0.7544, 0.7316], ["Al", 0.0429, 0.417, 0.7496], ["Al", 0.7276, 0.5712, 0.6799], ["O", 0.1267, 0.1143, 0.4547], ["O", 0.004, 0.7107, 0.544], ["O", 0.8329, 0.4971, 0.6432], ["O", 0.0124, 0.4682, 0.8852], ["O", 0.1195, 0.9188, 0.6462], ["Al", 0.2185, 0.4864, 0.7963], ["O", 0.1401, 0.2437, 0.887], ["Al", 0.2387, 0.4676, 0.5794], ["Al", 0.5254, 0.1225, 0.9028], ["O", 0.8221, 0.891, 0.8803], ["N", 0.3843, 0.876, 0.9829], ["Al", 0.5619, 0.1698, 0.726], ["Al", 0.772, 0.361, 0.7552], ["Al", 0.1455, 0.2644, 0.6154], ["Al", 0.502, 0.4667, 0.6169], ["Al", 0.9955, 0.1938, 0.9063], ["O", 0.1711, 0.8569, 0.797], ["O", 0.6735, 0.8805, 0.8153], ["O", 0.8983, 0.4438, 0.5626], ["Al", 0.6509, 0.8469, 0.5831], ["O", 0.51, 0.7153, 0.9449], ["O", 0.2464, 0.0466, 0.9467], ["N", 0.2711, 0.7738, 0.4901], ["N", 0.6212, 0.1071, 0.4604], ["O", 0.1111, 0.4283, 0.6151], ["O", 0.7319, 0.2609, 0.619], ["O", 0.375, 0.554, 0.5955], ["Al", 0.9472, 0.9042, 0.7526], ["O", 0.2119, 0.0706, 0.5594], ["O", 0.9773, 0.0372, 0.8979], ["N", 0.0558, 0.5451, 0.7891], ["O", 0.6531, 0.0905, 0.9852], ["O", 0.9277, 0.3042, 0.7589], ["N", 0.2685, 0.4015, 0.945], ["O", 0.4975, 0.4489, 0.4867], ["N", 0.6155, 0.4226, 0.575], ["Al", 0.9011, 0.3313, 0.513], ["Al", 0.9328, 0.7803, 0.5918], ["O", 0.3648, 0.0309, 0.6362], ["Al", 0.43, 0.4426, 0.8435], ["O", 0.2776, 0.6344, 0.7809], ["O", 0.5054, 0.6711, 0.7364], ["O", 0.2371, 0.0121, 0.8534], ["Al", 0.4373, 0.6827, 0.7859], ["O", 0.635, 0.1843, 0.8703], ["O", 0.0336, 0.0392, 0.748], ["O", 0.4352, 0.9328, 0.7168], ["Al", 0.1619, 0.0256, 0.8004], ["Al", 0.5974, 0.3639, 0.5177], ["Al", 0.2769, 0.8544, 0.8445], ["N", 0.7311, 0.4783, 0.8839], ["O", 0.0368, 0.1116, 0.823], ["O", 0.916, 0.8815, 0.8077], ["Al", 0.5554, 0.8473, 0.8526], ["O", 0.4202, 0.3297, 0.8042], ["O", 0.8155, 0.1001, 0.8035], ["O", 0.7887, 0.9346, 0.7342], ["O", 0.5706, 0.1152, 0.6716], ["O", 0.4724, 0.3095, 0.6327], ["O", 0.5047, 0.7916, 0.5642], ["O", 0.4175, 0.2319, 0.7191], ["O", 0.0442, 0.7028, 0.8648], ["N", 0.7408, 0.295, 0.4976], ["Al", 0.0423, 0.7908, 0.6717], ["Al", 0.2458, 0.1192, 0.8965], ["O", 0.7933, 0.5048, 0.7291], ["O", 0.2998, 0.087, 0.7761], ["O", 0.7916, 0.8043, 0.4846], ["Al", 0.6846, 0.5529, 0.832], ["Al", 0.7235, 0.3115, 0.8605], ["Al", 0.7643, 0.8831, 0.6775], ["Al", 0.1321, 0.7149, 0.9142], ["Al", 0.9993, 0.5474, 0.5314], ["Al", 0.7262, 0.1704, 0.6652], ["O", 0.712, 0.3826, 0.8064], ["O", 0.0163, 0.8, 0.9448], ["O", 0.0289, 0.6696, 0.633], ["O", 0.6383, 0.7065, 0.8696], ["Al", 0.4011, 0.8354, 0.9268], ["N", 0.9691, 0.4592, 0.4841], ["Al", 0.9626, 0.0129, 0.6287], ["Al", 0.588, 0.0697, 0.5166], ["Al", 0.8448, 0.911, 0.5226], ["O", 0.3303, 0.5189, 0.6836]]}, "definitions": "The barrier for holes is the channel's valence edge less the insulator's, and that for electrons is the insulator's conduction edge less the channel's. By our own rule, the glass's valence edge passes over one filled level for every 20 anions, which in oxides usually puts it 0.2 to 0.7 eV under the highest, and with nitrogen can put it further. Its conduction edge passes over up to as many empty levels that are spread over fewer than ten atoms.", "run_times": ["r²SCAN and HSE06 on the channel's crystal in our DFT code (8 atoms): 26 s on 16 vCPUs (Intel Xeon).", "melt, quench and vibrations of the glass with PET-MAD, 6 runs (130 atoms): 1,934 to 3,005 s each on 4 vCPUs (AMD EPYC).", "r²SCAN relaxation of the glass in our DFT code, 6 runs (130 atoms): 76 to 394 s each on 16 vCPUs (AMD EPYC, Intel Xeon).", "levels of the glass in our DFT code, once with HSE06 and twice with dielectric-dependent PBE0, 6 runs (130 atoms): 138 to 437 s each on 16 vCPUs (AMD EPYC, Intel Xeon).", "melt and quench of the insulator on the channel with PET-MAD, 10 runs (242 atoms): 604 to 11,287 s each on 16 vCPUs (AMD EPYC, Intel Xeon).", "r²SCAN relaxation of the stack in our DFT code, 10 runs (242 atoms): 94 to 238 s each on 16 vCPUs (AMD EPYC, Intel Xeon)."]}